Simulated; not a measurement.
{"formula": "PdTeO3", "space_group": "P2_1/m", "property": "dielectric response", "method": {"name": "r²SCAN perturbation theory for the field, and r²SCAN+rVV10 finite displacements for the vibrations, at 0 K", "program": "dft", "known_error": "In our tests against measurements, in r²SCAN, electronic permittivities over 5, in transition metals' compounds, were typically 16% too high (12 crystals), and static ones under 20 in those compounds were 13% off (10, mostly measured at room temperature)."}, "notes": ["In our tests on crystals that have gaps under 1.5 eV and no Pb or Bi, the electronic permittivity was up to 40% off.", "The indices and the reflectance, at normal incidence, hold well below the gap and above the vibrations, and the polarisability is by Clausius and Mossotti's relation. A single permittivity is a mean over directions, and the single index and the reflectance follow from the mean electronic permittivity. The principal indices are listed lowest first, and the birefringence is their spread.", "Tensors have x along a and y in the plane of a and b, and a Born tensor is that of the atom at its site's listed position, with a row for each direction of the field. An element's sites are numbered in the structure's order.", "The listed frequencies are harmonic, at Γ and transverse, with each degenerate set given once. Stability away from Γ wasn't calculated.", "The values leave out spin–orbit coupling."], "caution": "Some of these results are doubtful; see the notes after them.", "values": {"static_permittivity": 9.54, "electronic_permittivity": 5.87, "ionic_permittivity": 3.68, "refractive_index": 2.42, "principal_refractive_indices": [2.344, 2.408, 2.511], "birefringence": 0.167, "reflectance_below_the_gap": 0.173, "electronic_polarisability_Å3_per_formula_unit": 11.2, "static_permittivity_tensor": [[8.75, 0, -1.23], [0, 10.0, 0], [-1.23, 0, 9.85]], "electronic_permittivity_tensor": [[5.56, 0, 0.12], [0, 6.31, 0], [0.12, 0, 5.73]], "born_charges_e": [{"site": "Pd", "mean": 1.53, "tensor": [[1.33, 0.99, 0.56], [0.91, 1.59, -1.24], [0.2, -1.03, 1.66]]}, {"site": "Te", "mean": 3.83, "tensor": [[3.93, 0, -1.08], [0, 3.62, 0], [-0.38, 0, 3.95]]}, {"site": "O1", "mean": -1.63, "tensor": [[-1.61, 0, 1.57], [0, -1.71, 0], [0.85, 0, -1.59]]}, {"site": "O2", "mean": -1.86, "tensor": [[-1.83, -0.55, -0.53], [-0.85, -1.75, -0.22], [-0.33, 0.22, -2.01]]}], "infrared_active_frequencies_cm-1": [88, 142, 155, 195, 208, 244, 255, 319, 430, 450, 508, 544, 581, 633, 694], "permittivity_that_each_adds": [0.68, 0.0, 0.59, 0.12, 0.03, 0.02, 0.31, 0.31, 0.28, 0.06, 0.28, 0.22, 0.41, 0.23, 0.14], "other_optical_frequencies_cm-1": [123, 124, 129, 190, 239, 401, 436, 495, 531, 596, 684, 702], "highest_polar_longitudinal_frequency_cm-1": 728}, "structure": {"cell": {"a": 3.885, "b": 6.245, "c": 6.396, "beta": 102.86}, "sites": [["Pd", "2a", 0, 0, 0], ["Te", "2e", 0.3561, 0.25, 0.6421], ["O", "2e", 0.2891, 0.25, 0.937], ["O", "4f", 0.3132, 0.5241, 0.2965]], "relaxed_in": "r²SCAN+rVV10", "starting_structure": "a calculated one from the Alexandria database"}, "ground_state": {"method": "r²SCAN+rVV10", "program": "dft", "energy_above_hull_meV_per_atom": 70, "magnetic_order": "none"}, "notes_on_the_results": {"notes": ["Light that passes straight through the layers has indices of 2.357 and 2.511, which differ by 0.154. The least direct gap is only 1.11 eV in r²SCAN+rVV10, whose gaps are usually too narrow, so the electronic permittivity and the figures that grow with it may be too large. In our tests r²SCAN's ε∞ was 7% above measurement in GaAs, but 29% in Cu₂O, whose band edge has d states.", "For a field straight across the layers the static permittivity is 9.85. Of the 3.68 that the ions add to the mean permittivity, 0.68 comes from the vibration at 88 cm⁻¹ (kinetic energy 60% Pd, 24% Te and 15% O), 0.59 from that at 155 cm⁻¹ (69% Pd and 29% Te) and 0.41 from that at 581 cm⁻¹ (95% O). The polar vibrations' mean frequency, weighted by what each adds and taken over inverse squares, is 168 cm⁻¹.", "The lowest optical vibration's kinetic energy is 60% Pd, 24% Te and 15% O, and the highest one's 95% O.", "The structure's symmetry forbids piezoelectricity.", "The remaining notes are on the crystal's structure and ground state.", "Learned potentials relaxed some other structures of this formula and put them higher, and DFT didn't calculate them, so one may still be lower.", "In our tests on compounds of Rh, Ir, Pd, Pt or Au with oxygen or a halogen, so narrow a gap in r²SCAN+rVV10 was typically 45 to 65% narrower than HSE06's, which may itself be too wide."]}, "run_times": {"this_property": ["r²SCAN+rVV10 finite-difference Γ-point phonons with their ground state (10 atoms, 144 k-points): 61 s on 16 vCPUs (Intel Xeon).", "r²SCAN DFPT permittivity and Born charges with their ground state (10 atoms, 144 k-points, further k-points of its own for the field's response): 42 s on 16 vCPUs (Intel Xeon).", "Together these used 27 vCPU-minutes."]}}